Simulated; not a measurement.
{"formula": "BiAm3Ru4O14", "space_group": "R-3m", "property": "Mössbauer parameters", "of": {"nucleus": "99Ru"}, "method": {"name": "r²SCAN", "program": "dft", "known_error": "In our tests its isomer shifts missed 11 measured ones by 0.06 mm/s on average, of a range of 1.9."}, "notes": ["The parameters are for atoms at rest. Velocities are for the γ ray of 89.4 keV. The coupling is eQVzz, for the excited level's tabulated quadrupole moment Q of +231 mb (Stone, IAEA, INDC(NDS)-0833, 2021). A site's number counts its element's sites in the structure's order.", "The hyperfine field rests on the calculated magnetic order, leaves out its orbital and dipolar parts, which can be as large, and isn't given as a value. In our tests on two oxides, with parallel spins, it was 0.9 and 2.9 times the measured one.", "The isomer shift is against Ru metal, from the density at the nucleus by a straight line that is fitted to the measured shifts of 11 sites. Four of those are complex ions, which we calculated in salts of our own choice. We haven't compared this nucleus's calculated couplings with measured ones.", "Spin–orbit coupling is left out, which can move the gradients at and beside Bi and Am. In our tests it moved some heavy elements' by next to nothing, and Bi's in Bi₂Se₃ by over half.", "The gradients are those of the magnetic state, whose order, uneven filling of the orbitals or slight distortion can give a site a gradient or an asymmetry that the structure's symmetry forbids.", "The gradient at Ru depends on how its open d shell is filled, which spin–orbit coupling, left out here, can change. In our tests on four salts of Fe with nearly degenerate d orbitals, the splittings were mostly 1.6 to 3 times too large.", "The remaining notes are on the crystal's structure and ground state.", "Nearly all the compounds of Am from which the hull is built are copies of like elements' compounds, so a missing competing phase is likelier than usual.", "A partly filled 5f shell has several states in r²SCAN, and a calculation can end in one that is up to 0.1 eV per atom above the lowest, with another gap and another ranking of the magnetic orders. In our tests against measurement, r²SCAN bound trivalent americium too weakly, by about 0.8 eV for each Am atom, and tetravalent by 0.4. So it can make americium divalent where it really isn't.", "The ground state's moments on americium are the spins alone, without the orbital moments that spin–orbit coupling brings. In trivalent americium, the usual kind, the orbital moment cancels the spin, so americium may really have no moment.", "r²SCAN puts the filled 5f levels of americium too high and the empty ones too low, which can close a gap, and then makes its magnetic order unreliable.", "Without a U, r²SCAN can turn an insulating oxide or halide with moments into a metal.", "The magnetic orders were compared without spin–orbit coupling, which is strong on Ru, and can change which is lowest.", "r²SCAN can give a metal moments that are too large, or that the real one lacks, and can choose the wrong order."], "values": {"sites": {"Ru1": {"isomer_shift_mm_per_s": -0.33, "quadrupole_coupling_mm_per_s": -1.32, "Vzz_1e21_V_per_m2": -17.0, "asymmetry": 0, "Vzz_axis": "along c", "contact_hyperfine_field_T": null}, "Ru2": {"isomer_shift_mm_per_s": -0.33, "quadrupole_coupling_mm_per_s": -0.7, "Vzz_1e21_V_per_m2": -9.1, "asymmetry": 0.35, "Vzz_axis": "at right angles to c", "contact_hyperfine_field_T": null}}, "mean_isomer_shift_mm_per_s": -0.33}, "structure": {"cell": {"a": 7.344, "c": 17.617}, "sites": [["Bi", "3a", 0, 0, 0], ["Am", "9d", 0.5, 0, 0.5], ["Ru", "3b", 0, 0, 0.5], ["Ru", "9e", 0.5, 0, 0], ["O", "6c", 0, 0, 0.1284], ["O", "18h", 0.1383, 0.8617, 0.4444], ["O", "18h", 0.1378, 0.8622, 0.6933]], "relaxed_in": "r²SCAN", "starting_structure": "a guess, made by putting other elements into another crystal's structure, with its cell estimated from like compounds, by learned potentials and a fit to DFT's volumes"}, "ground_state": {"method": "r²SCAN", "program": "dft", "energy_above_hull_meV_per_atom": 8, "magnetic_order": "ferrimagnetic"}, "notes_on_the_results": {"notes": ["At Ru1 the calculation gives a contact hyperfine field of −41.1 T, counted as positive along the crystal's net spin moment.", "At Ru2 the calculation gives a contact hyperfine field of +32.8 T, counted as positive along the crystal's net spin moment.", "By Löwdin's projections, Ru1's d orbitals hold 6.20 electrons, and dxy + dx²−y² − (dxz + dyz)/2 − dz² is −0.70, with z along the axis of Vzz; Ru2's d orbitals hold 6.23 electrons, and dxy + dx²−y² − (dxz + dyz)/2 − dz² is −0.45, with z along the axis of Vzz. These counts move charge from anions to cations, so they compare only between sites with like neighbours, and to about 0.03 electron. A positive imbalance makes Vzz more positive, but uneven p orbitals, which aren't counted, often outweigh it.", "The remaining notes are on the crystal's structure and ground state.", "Spin–orbit coupling takes the ground state's density of states at the Fermi level from 0.29 to 0.36 per eV per atom."]}, "run_times": {"this_property": ["r²SCAN single point with electric field gradients, 2 runs (22 atoms, spin-polarised): 80 s (7×7×7 k-mesh) and 1.9 min (9×9×9 k-mesh) on 16 vCPUs (Intel Xeon).", "r²SCAN single point (22 atoms, 7×7×7 k-mesh, spin-polarised): 77 s on 16 vCPUs (Intel Xeon).", "Together these used 72 vCPU-minutes."]}}